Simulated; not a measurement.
{"formula": "Sc2V3O8", "space_group": "P-1", "property": "lattice thermal conductivity", "of": {"temperature_K": 300}, "method": {"name": "the phonons' Boltzmann equation with three-phonon, four-phonon and isotope scattering but none by spins, and wave-like tunnelling between branches, on forces from r²SCAN+U", "program": "The DFT code, phono3py 4.13 and FourPhonon 1.3, with our own scripts for the force constants", "known_error": "Our test against measurement left out runs that failed such a check."}, "notes": ["The crystal is taken as perfectly ordered, and any mixing of its elements on one kind of site, as in a solid solution, would usually lower the conductivity, and greatly if their masses differ widely.", "The forces are those of the antiferromagnetic state that was calculated, at 0 K. Heat that the spins carry is left out, and so is their scattering of phonons. That scattering would lower the lattice's part, above all where the spins are disordered. In our test at 300 K, MnF₂, MnO and MnTe, and NiO and Fe₂O₃ with a U, came out at 0.7 to 1.4 times their measured conductivities, but Cr₂O₃ at 3.4 times.", "An element's sites are numbered in the order in which the structure lists them.", "Wavevectors q are in the reciprocal axes of the conventional cell.", "The remaining notes are on the crystal's structure and ground state.", "In our tests on oxides, the gap in r²SCAN with a U missed measured ones by 0.5 eV on average, and was about as often too wide as too narrow.", "r²SCAN+U can choose the wrong magnetic order, or give one to a crystal that really has none.", "With a U, an order of the d orbitals can distort a crystal far more than it really does."], "caution": "Some of these results are doubtful; see the notes after them.", "values": {"conductivity_W_per_m_K": null}, "structure": {"cell": {"a": 4.982, "b": 5.752, "c": 6.01, "alpha": 118.34, "beta": 107.87, "gamma": 90.22}, "sites": [["Sc", "2i", 0.1648, 0.7304, 0.4632], ["V", "1a", 0, 0, 0], ["V", "2i", 0.4979, 0.7362, 0.0091], ["O", "2i", 0.0917, 0.1136, 0.7626], ["O", "2i", 0.0919, 0.6477, 0.7621], ["O", "2i", 0.4139, 0.6191, 0.2195], ["O", "2i", 0.4313, 0.1157, 0.2154]], "relaxed_in": "r²SCAN+U (U = 1 eV on V)", "starting_structure": "a calculated one from the Alexandria database"}, "ground_state": {"method": "r²SCAN+U", "program": "dft", "energy_above_hull_meV_per_atom": 9, "magnetic_order": "antiferromagnetic"}, "notes_on_the_results": {"notes": ["The conductivity isn't settled, since the fitted force constants miss the cubic forces by 26.1%, where the limit is 25%. That is a failure of the fit, which in a magnet or a metal can come of the electrons changing their state as the atoms move.", "The solution itself came to 11.7 W/(m K), as a mean over directions. That and the figures below may be far off, and count as no values. The force constants were fitted to the forces in 70 randomly displaced supercells, with Born charges found by perturbation theory with PBEsol+U, on the crystal as relaxed in that, with a U of 2.4 eV on V.", "By direction, the solution came to 11.8 W/(m K) along a, 11.3 along b and 12.2 along c, and its principal values are 11.3, 11.5 and 12.4. The lowest lies 22° from the normal to a and c.", "The heat capacity is 2.83 MJ/(m³ K). In displacements as large as classical thermal motion's, the cubic forces are 15% of the harmonic ones. The strongest bonds set that figure, which says little of a loosely held atom. Over all the modes, most of which carry little heat, the phonons' widths are on average 1.7% of their frequencies. Four-phonon collisions make 3% of the scattering of those that carry the heat.", "Half of the heat is carried by phonons below 96 cm⁻¹, and nine tenths below 239, in a spectrum that reaches 771. Half is carried by free paths of over 39 nm, in modes that hold 1.0% of the heat capacity. Half is carried by phonons that are faster than 4.1 km/s, and half by those that live longer than 8.2 ps. These medians follow whichever modes still carry the heat, so more scattering can raise them.", "By frequency, in steps of 50 cm⁻¹ from zero, the shares of the heat are 18, 34, 25, 10, 5, 3 and 2%, with 3% above 350. By branch, counted from the lowest at each wavevector, the first 6 carry 25, 31, 25, 2, 2 and 2%, and the other 33 together 13%.", "These are the 8 modes with the largest shares of the heat on this mesh of 567 wavevectors, each with its number of equivalent wavevectors, its frequency, speed and lifetime, and their joint share: branch 2 at q = (1/9, 0, −1/7), ×2, 49 cm⁻¹, 4.7 km/s, 97 ps, 3.6%; branch 3 at q = (0, 0, 1/7), ×2, 86 cm⁻¹, 8.7 km/s, 24 ps, 2.9%; branch 3 at q = (1/9, 0, 0), ×2, 63 cm⁻¹, 7.8 km/s, 24 ps, 2.4%; branch 1 at q = (1/9, 0, 0), ×2, 33 cm⁻¹, 4.1 km/s, 85 ps, 2.4%; branch 1 at q = (0, 1/9, 0), ×2, 32 cm⁻¹, 4.4 km/s, 64 ps, 1.8%; branch 2 at q = (1/9, 0, 0), ×2, 35 cm⁻¹, 4.5 km/s, 52 ps, 1.7%; branch 3 at q = (1/9, −1/9, 0), ×2, 79 cm⁻¹, 7.8 km/s, 17 ps, 1.5%; branch 2 at q = (0, 1/9, 0), ×2, 35 cm⁻¹, 5.2 km/s, 34 ps, 1.3%. The modes nearest Γ also stand for the longer waves that the mesh misses, so their shares, and those of the lowest frequencies, depend on the mesh.", "It would be 3% higher without four-phonon scattering, the same with one isotope of each element, and the same by relaxation times. Tunnelling between modes gives 4% of it, or 0.52 W/(m K), which is left out of the shares of the heat above. Our own correction for the longest sound waves, which phono3py's mesh samples poorly, gives 14% of the conductivity. In grains of 100 nm, whose walls scatter every phonon, it is 7.74 W/(m K), or 66% as much. Of the heat in those grains, tunnelling aside, half is carried below 121 cm⁻¹ and nine tenths below 289, and the lowest three branches carry 72%. With the bulk crystal's tunnelling, the conductivity within such a grain is 7.44 W/(m K) along a, 8.29 along b and 8.03 along c. Tunnelling isn't calculated again for the mean values without four-phonon scattering, with one isotope of each element and in grains, but is held at 0.52 W/(m K).", "By the fitted force constants, the lowest optical mode at Γ is 196 cm⁻¹, with 71% of its kinetic energy on V (71% on V2) and 19% on Sc; and the lowest mode of the waves that double the cell, at q = (0, 0, 1/2), is 84 cm⁻¹, moving the atoms mostly along b, with 57% of its kinetic energy on V (46% on V2 and 11% on V1) and 42% on O (19% on O3 and 12% on O4).", "A separate calculation of its harmonic spectrum, by frozen waves, found no imaginary mode at its own wavevectors.", "The remaining notes are on the crystal's structure and ground state.", "The crystal's relaxation began in space group C2/m with 13 atoms in the primitive cell, and didn't keep that symmetry.", "Against the structure on which the magnetic orders were first compared, the lowest one's relaxation shifts atoms by up to 0.06 Å."]}, "run_times": {"this_property": ["Drawing of randomly displaced supercells: 4 s on 4 vCPUs (AMD EPYC).", "r²SCAN+U single point, 74 runs (spin-polarised): from 54 s (78 atoms, 2×2×2 k-mesh) to 4.7 min (130 atoms, 9 k-points) on 16 vCPUs (AMD EPYC), summing to 3.3 h.", "PBEsol+U single point, 3 runs (26 atoms, spin-polarised): from 10 s (40 k-points) to 26 s (144 k-points) on 16 vCPUs (AMD EPYC), summing to 48 s.", "PBEsol+U search for the lowest filling of the orbitals (26 atoms, 12 k-points, spin-polarised, light settings): 93 s on 4 vCPUs (AMD EPYC).", "PBEsol+U relaxation (26 atoms, 40 k-points, spin-polarised, 6 steps): 24 s on 16 vCPUs (AMD EPYC).", "PBEsol+U single point with band energies, 3 runs (26 atoms, 144 k-points, spin-polarised): from 28 s (bands at 29 k-points) to 47 s (bands at 156 k-points) on 16 vCPUs (AMD EPYC), summing to 1.9 min.", "PBEsol+U DFPT permittivity and Born charges with their ground state (26 atoms, 80 k-points, 96-point k-mesh for the field's response in a reduced basis, spin-polarised): 9.5 min on 16 vCPUs (AMD EPYC).", "phono3py and FourPhonon, phonon Boltzmann transport with three-phonon scattering and randomly sampled four-phonon processes, after a fit of force constants to given forces (13 atoms, 567 three-phonon q-points): 14 min on 16 vCPUs (Intel Xeon).", "Together these used 60 vCPU-hours."]}}